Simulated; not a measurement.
{"material": "amorphous Al₀.₅Hf₀.₅O₁.₅N₀.₁₇ on 4H-SiC", "family": "amorphous insulators on GaN and silicon carbide", "design": {"channel": "4H-SiC", "host": "Al", "guest": "Hf", "share": 0.5, "nitrogen": 0.1}, "what": "one cell of amorphous Al₀.₅Hf₀.₅O₁.₅N₀.₁₇", "formula": "Al21Hf21N7O63", "method": "Quenched from the melt with the learned potential PET-MAD, which also gave the vibrations, and relaxed with its cell in r²SCAN (our DFT code). The gap with vibrations is from one snapshot, so its difference from the gap at rest is noisy. A gap is at Γ. It passes over one filled level for every 20 anions, and up to as many empty ones that are spread over fewer than ten atoms. The optical permittivity is from r²SCAN in VASP.", "check_against_measurements": {"summary": "Barriers for holes were compared with 18 photoemission values from three groups, mostly of simple oxides on GaN. A change of insulator within one group's values was 0.63 eV off, against 1.03 eV for predicting no change, but among the metal oxides alone it was hardly better than predicting no change. Barriers for electrons failed the same check (1.6 eV off, no better than no change), and oxynitrides, the interface's own dipole and the other properties are unchecked.", "properties": {"barrier for holes": {"bar": "missed, with an error in a change of 0.63 eV, where 0.5 was allowed and predicting no change gives 1.03", "least_change_taken_as_resolved": "0.65 eV"}}, "failed": {"barrier for electrons": "an error in a change of 1.63 eV, against a bar of 0.50 and 1.60 for predicting no change"}}, "known_limit": "Against 12 measured cases on GaN and SiC, ten of this method's conduction edges were within about 0.8 eV, as often high as low. MgO's was about 3 eV too low, and that of an oxide of Al and Ti 1.5 eV too high. So a change in the barrier for electrons between insulators was no better than predicting none.", "caveats": ["By our own rule, a cell is partly crystallised if its cations' strongest Bragg peak is over half a perfect crystal's. Glassy ones have 0.15 to 0.4 of it, and some lie between.", "The hybrid's gaps of these glasses can miss those of real films by about 2 eV either way. Silica's is 9.9 eV against a measured 8.9 (Afanas'ev and Stesmans, 2000), and MgO's barriers on GaN are 2.3 eV for holes and 0.1 for electrons, against a measured 1.2 and 2.8 (Supardan and colleagues, 2019)."], "quench_ps": 14.7, "partly_crystallised": false, "density_g_cm3": 6.573, "optical_permittivity_zz": 3.699, "gap_ev": {"r2scan": 4.208, "hse06": 5.229, "dielectric_dependent_pbe0": 6.172, "dielectric_dependent_pbe0_with_vibrations": 5.802}, "cations": {"Al": {"anions_around": 4.333, "median_bond_angstrom": 1.804}, "Hf": {"anions_around": 6.238, "median_bond_angstrom": 2.119}}, "largest_force_left_ev_angstrom": 0.02, "structure_from_learned_potential": {"lattice_angstrom": [[11.109, 0.0, 0.0], [0.0, 11.109, 0.0], [0.0, 0.0, 11.109]], "sites_fractional": [["Al", 0.5968, 0.2913, 0.1618], ["O", 0.1353, 0.6689, 0.8743], ["Hf", 0.0115, 0.5539, 0.9412], ["O", 0.728, 0.0821, 0.6292], ["Hf", 0.0318, 0.3211, 0.3842], ["Al", 0.5627, 0.2504, 0.4264], ["Al", 0.4999, 0.1788, 0.917], ["O", 0.575, 0.7399, 0.982], ["O", 0.4843, 0.6517, 0.6576], ["N", 0.1874, 0.3137, 0.554], ["O", 0.5393, 0.3401, 0.301], ["Hf", 0.2787, 0.1288, 0.4204], ["Hf", 0.5269, 0.0692, 0.5892], ["O", 0.7414, 0.9396, 0.8006], ["O", 0.9849, 0.6071, 0.5622], ["O", 0.44, 0.3931, 0.6811], ["O", 0.3639, 0.9887, 0.5897], ["Hf", 0.2078, 0.2864, 0.0378], ["O", 0.1029, 0.6157, 0.1077], ["Al", 0.4855, 0.4853, 0.336], ["O", 0.2866, 0.8674, 0.1568], ["O", 0.0562, 0.2751, 0.7351], ["Al", 0.1497, 0.176, 0.6527], ["Al", 0.2176, 0.9226, 0.5709], ["O", 0.4102, 0.4628, 0.4711], ["O", 0.7693, 0.8641, 0.008], ["O", 0.5606, 0.3328, 0.8798], ["O", 0.3419, 0.2774, 0.9178], ["O", 0.4296, 0.5528, 0.2128], ["O", 0.2139, 0.0901, 0.7684], ["Hf", 0.8868, 0.8562, 0.2943], ["Hf", 0.9455, 0.2537, 0.8713], ["O", 0.4791, 0.123, 0.7535], ["O", 0.8856, 0.7012, 0.8835], ["O", 0.2383, 0.8345, 0.6955], ["Al", 0.8582, 0.5234, 0.5135], ["Al", 0.809, 0.2561, 0.5713], ["O", 0.8677, 0.7275, 0.1711], ["Hf", 0.1934, 0.7774, 0.0235], ["O", 0.0174, 0.9944, 0.2652], ["N", 0.6201, 0.0996, 0.4022], ["O", 0.9944, 0.1865, 0.0707], ["Hf", 0.8013, 0.9021, 0.6171], ["Al", 0.6977, 0.6462, 0.3321], ["O", 0.5933, 0.8934, 0.5448], ["O", 0.646, 0.6555, 0.1841], ["Al", 0.4188, 0.3946, 0.8384], ["Al", 0.3124, 0.8295, 0.3175], ["Hf", 0.4791, 0.7183, 0.1374], ["Hf", 0.135, 0.6553, 0.4519], ["O", 0.4683, 0.7826, 0.3149], ["Al", 0.0676, 0.0481, 0.1198], ["N", 0.8929, 0.178, 0.4206], ["O", 0.8177, 0.3243, 0.9788], ["Hf", 0.3891, 0.0349, 0.1398], ["Hf", 0.0647, 0.4427, 0.6437], ["Al", 0.6824, 0.4094, 0.9472], ["O", 0.2497, 0.6665, 0.3037], ["Al", 0.7656, 0.1256, 0.3251], ["O", 0.2445, 0.4068, 0.1515], ["O", 0.633, 0.4229, 0.0921], ["O", 0.1528, 0.2059, 0.3192], ["O", 0.3507, 0.5314, 0.8543], ["O", 0.8106, 0.2532, 0.7418], ["N", 0.9283, 0.3777, 0.5385], ["O", 0.9079, 0.9268, 0.4685], ["O", 0.9427, 0.4982, 0.7806], ["O", 0.88, 0.5388, 0.0637], ["N", 0.3754, 0.0071, 0.3231], ["O", 0.0877, 0.4997, 0.3622], ["O", 0.7291, 0.7432, 0.6805], ["O", 0.8257, 0.5586, 0.3618], ["O", 0.4317, 0.0224, 0.9513], ["O", 0.6487, 0.1077, 0.9184], ["Hf", 0.9641, 0.5733, 0.2303], ["O", 0.2179, 0.8255, 0.4491], ["O", 0.7259, 0.794, 0.3765], ["Hf", 0.5625, 0.5004, 0.5901], ["Hf", 0.6039, 0.9218, 0.9372], ["O", 0.6619, 0.3227, 0.5298], ["O", 0.5399, 0.9192, 0.1391], ["O", 0.5959, 0.566, 0.4194], ["Hf", 0.5913, 0.9263, 0.3331], ["O", 0.7439, 0.2257, 0.2002], ["O", 0.9476, 0.8842, 0.7126], ["O", 0.9018, 0.0816, 0.8698], ["O", 0.9493, 0.3781, 0.2279], ["O", 0.7599, 0.9824, 0.2538], ["O", 0.4912, 0.1894, 0.0978], ["O", 0.3234, 0.6575, 0.062], ["Al", 0.5718, 0.7829, 0.6629], ["Al", 0.7507, 0.1066, 0.793], ["O", 0.3067, 0.8258, 0.9004], ["O", 0.7429, 0.5302, 0.6263], ["Hf", 0.345, 0.9732, 0.7896], ["N", 0.1335, 0.0584, 0.5275], ["Al", 0.002, 0.0513, 0.4245], ["O", 0.7105, 0.5511, 0.8805], ["Al", 0.268, 0.5617, 0.1791], ["Al", 0.8038, 0.608, 0.7604], ["Hf", 0.2864, 0.6676, 0.7648], ["Al", 0.3471, 0.3476, 0.5586], ["N", 0.4233, 0.2114, 0.5026], ["O", 0.5143, 0.8755, 0.7775], ["O", 0.2038, 0.5809, 0.6245], ["O", 0.2183, 0.1077, 0.0954], ["Al", 0.8723, 0.2857, 0.1257], ["O", 0.0093, 0.7244, 0.3428], ["O", 0.0506, 0.9158, 0.0194], ["Hf", 0.909, 0.8949, 0.8864], ["Hf", 0.7497, 0.6796, 0.0296], ["O", 0.0761, 0.3797, 0.9518]]}, "structure_after_r2scan": {"lattice_angstrom": [[10.913, 0.1, 0.052], [0.1, 11.182, 0.153], [0.052, 0.153, 11.226]], "sites_fractional": [["Al", 0.5894, 0.2904, 0.1613], ["O", 0.1471, 0.6754, 0.8784], ["Hf", 0.0195, 0.5575, 0.9403], ["O", 0.7418, 0.0893, 0.6282], ["Hf", 0.0353, 0.3166, 0.386], ["Al", 0.5632, 0.25, 0.4254], ["Al", 0.5054, 0.1804, 0.9175], ["O", 0.5794, 0.7408, 0.984], ["O", 0.4839, 0.6501, 0.6593], ["N", 0.1796, 0.3105, 0.5481], ["O", 0.5355, 0.34, 0.3006], ["Hf", 0.2869, 0.1201, 0.4204], ["Hf", 0.5348, 0.0681, 0.5878], ["O", 0.7408, 0.9438, 0.799], ["O", 0.9802, 0.6025, 0.5588], ["O", 0.4286, 0.3927, 0.6784], ["O", 0.3703, 0.9881, 0.5833], ["Hf", 0.2097, 0.2893, 0.0399], ["O", 0.1063, 0.6122, 0.1093], ["Al", 0.4811, 0.484, 0.3347], ["O", 0.2703, 0.872, 0.1704], ["O", 0.054, 0.2721, 0.7347], ["Al", 0.1429, 0.1726, 0.6452], ["Al", 0.2253, 0.9154, 0.5761], ["O", 0.4034, 0.4609, 0.4688], ["O", 0.7725, 0.864, 0.0064], ["O", 0.5631, 0.3329, 0.8717], ["O", 0.3433, 0.2739, 0.9165], ["O", 0.4293, 0.5534, 0.2102], ["O", 0.2159, 0.0919, 0.7576], ["Hf", 0.8844, 0.8558, 0.2902], ["Hf", 0.943, 0.2543, 0.8735], ["O", 0.4913, 0.1195, 0.7514], ["O", 0.8932, 0.7012, 0.8874], ["O", 0.2597, 0.8305, 0.7045], ["Al", 0.8523, 0.5214, 0.5126], ["Al", 0.8067, 0.2507, 0.5731], ["O", 0.8705, 0.7278, 0.1696], ["Hf", 0.1857, 0.7869, 0.0302], ["O", 0.0169, 0.9952, 0.2667], ["N", 0.6237, 0.0986, 0.4058], ["O", 0.9885, 0.1891, 0.071], ["Hf", 0.8041, 0.9029, 0.6198], ["Al", 0.6922, 0.6483, 0.3317], ["O", 0.6061, 0.8933, 0.5647], ["O", 0.6511, 0.6462, 0.1827], ["Al", 0.4163, 0.3918, 0.8352], ["Al", 0.3098, 0.8189, 0.3196], ["Hf", 0.4847, 0.7174, 0.1379], ["Hf", 0.1324, 0.6496, 0.4484], ["O", 0.4704, 0.7813, 0.3126], ["Al", 0.0608, 0.05, 0.1204], ["N", 0.8962, 0.1767, 0.4205], ["O", 0.8166, 0.3306, 0.9798], ["Hf", 0.3797, 0.0297, 0.1326], ["Hf", 0.0581, 0.4361, 0.6411], ["Al", 0.6779, 0.412, 0.9452], ["O", 0.2489, 0.6635, 0.3018], ["Al", 0.7689, 0.1269, 0.3246], ["O", 0.2482, 0.4113, 0.1448], ["O", 0.6184, 0.4199, 0.085], ["O", 0.1627, 0.2053, 0.3188], ["O", 0.3518, 0.5291, 0.8583], ["O", 0.8073, 0.2573, 0.7454], ["N", 0.9224, 0.3746, 0.5378], ["O", 0.9032, 0.9222, 0.4652], ["O", 0.945, 0.5009, 0.7821], ["O", 0.8856, 0.5371, 0.0647], ["N", 0.3885, 0.0082, 0.317], ["O", 0.0878, 0.4965, 0.3632], ["O", 0.7364, 0.7414, 0.691], ["O", 0.8233, 0.561, 0.3626], ["O", 0.4393, 0.0303, 0.9502], ["O", 0.6559, 0.1095, 0.9226], ["Hf", 0.9638, 0.5707, 0.2304], ["O", 0.2243, 0.8161, 0.4578], ["O", 0.7182, 0.7964, 0.3654], ["Hf", 0.5577, 0.4961, 0.5864], ["Hf", 0.6062, 0.9236, 0.9381], ["O", 0.6568, 0.3226, 0.5302], ["O", 0.5396, 0.916, 0.1338], ["O", 0.5901, 0.5644, 0.4177], ["Hf", 0.5863, 0.9345, 0.3198], ["O", 0.742, 0.2313, 0.2025], ["O", 0.9537, 0.8842, 0.7139], ["O", 0.9061, 0.0819, 0.8668], ["O", 0.9509, 0.3773, 0.2294], ["O", 0.7594, 0.9894, 0.2478], ["O", 0.486, 0.1871, 0.1008], ["O", 0.3272, 0.672, 0.0595], ["Al", 0.575, 0.7786, 0.6759], ["Al", 0.7525, 0.1093, 0.7929], ["O", 0.2758, 0.8834, 0.9253], ["O", 0.7368, 0.5313, 0.6271], ["Hf", 0.349, 0.9797, 0.7924], ["N", 0.1337, 0.05, 0.5271], ["Al", 0.0018, 0.0446, 0.4241], ["O", 0.7119, 0.5536, 0.8825], ["Al", 0.268, 0.5659, 0.1716], ["Al", 0.8055, 0.6048, 0.7609], ["Hf", 0.2881, 0.6545, 0.7515], ["Al", 0.3411, 0.3437, 0.5556], ["N", 0.4223, 0.2102, 0.5024], ["O", 0.5104, 0.8649, 0.7899], ["O", 0.2018, 0.5728, 0.6241], ["O", 0.2121, 0.1091, 0.0933], ["Al", 0.8704, 0.293, 0.1265], ["O", 0.0088, 0.7242, 0.3419], ["O", 0.0371, 0.9197, 0.0291], ["Hf", 0.9116, 0.8976, 0.8861], ["Hf", 0.7556, 0.6797, 0.0284], ["O", 0.0797, 0.3796, 0.9473]]}, "run_times": ["r²SCAN and HSE06 on the channel's crystal in our DFT code (8 atoms): 8 s on 16 vCPUs (Intel Xeon).", "melt, quench and vibrations of the glass with PET-MAD, 6 runs (112 atoms): 1,191 to 1,265 s each on 4 vCPUs (Intel Xeon).", "r²SCAN relaxation of the glass in our DFT code, 6 runs (112 atoms): 150 to 450 s each on 16 vCPUs (AMD EPYC).", "levels of the glass in our DFT code, once with HSE06 and twice with dielectric-dependent PBE0, 6 runs (112 atoms): 351 to 1,227 s each on 16 vCPUs (AMD EPYC, Intel Xeon).", "melt and quench of the insulator on the channel with PET-MAD, 10 runs (286 atoms): 765 to 1,638 s each on 16 vCPUs (AMD EPYC, Intel Xeon).", "r²SCAN relaxation of the stack in our DFT code, 10 runs (382 atoms): 304 to 723 s each on 16 vCPUs (Intel Xeon)."]}